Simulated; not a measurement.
{"formula": "AgTcO4", "space_group": "I4_1/a", "property": "orbital make-up of the electronic states", "method": {"name": "r²SCAN, with Löwdin's projections of the states", "program": "our DFT code", "known_error": "In our tests on 61 crystals, our DFT code and VASP agreed within 0.05 eV on a centre and 1 point on a share nine times in ten, but another choice of orbitals often changes a share by 10 to 60% of itself, and typically moves a centre by 0.1 eV, or by 0.3 for an early metal's d and 0.7 for a metal's p."}, "notes": ["Our DFT code projects the states on free atoms' orbitals, made orthogonal by Löwdin's method, and our own script averages over energy, so counts and shares are approximate.", "A shell's centre is the mean energy of the middle 80% of its filled states, over all its element's atoms, and its marks are the means around their 10% and 90% points. Its count includes its share of the bonds, so a formally empty shell has one too.", "What a shell has below the lowest energy that is counted, as in the 2s bands of N, O and F, is left out, so its count can be short.", "Energies are from the valence-band top, and states are counted down to −12 eV. A shell may have gaps between its marks, so its centre is a mean and needn't be a level. Weight in a distant band can pull a mark far out, and the centre too.", "The shares of the highest filled and the lowest empty state are means over any states that are degenerate with them. Those within 0.3 eV can differ, since a flatter band nearby can outweigh that state.", "The rest of the states lies in shells that aren't named, such as most elements' outer s, or in no orbital, as between the atoms. Most metals' empty p shells aren't projected on, so their neighbours' counts and shares take in part of that weight.", "The remaining notes are on the crystal's structure and ground state.", "r²SCAN puts Cu's and Ag's filled d levels too high, so such a compound's gap is typically 0.8 to 1.5 eV too narrow, and can close."], "structure": {"origin_choice": 2, "cell": {"a": 5.292, "c": 11.596}, "sites": [["Ag", "4a", 0, 0.25, 0.125], ["Tc", "4b", 0, 0.25, 0.625], ["O", "16f", 0.1358, 0.0168, 0.7085]], "relaxed_in": "r²SCAN", "starting_structure": "a measured one from the Crystallography Open Database"}, "values": {"filled_shells": {"Ag 4d": {"electrons_per_atom": 9.8, "centre_eV": -0.97, "lower_mark_eV": -2.8, "upper_mark_eV": -0.3}, "Tc 4d": {"electrons_per_atom": 4.2, "centre_eV": -5.44, "lower_mark_eV": -6.2, "upper_mark_eV": -3.4}, "O 2p": {"electrons_per_atom": 4.7, "centre_eV": -3.26, "lower_mark_eV": -5.8, "upper_mark_eV": -1.0}}, "shares_within_0.3_eV_of_the_valence_band_top_percent": {"Ag 4d": 63, "O 2p": 35, "Tc 4d": 1, "the rest": 1}, "shares_within_0.3_eV_of_the_conduction_band_bottom_percent": {"Tc 4d": 49, "O 2p": 35, "Ag 4d": 2, "the rest": 15}, "shares_of_the_highest_filled_state_percent": {"Ag 4d": 61, "O 2p": 38, "the rest": 1}, "shares_of_the_lowest_empty_state_percent": {"Tc 4d": 49, "O 2p": 30, "Ag 4d": 2, "the rest": 19}}, "ground_state": {"method": "r²SCAN", "program": "our DFT code", "energy_above_hull_meV_per_atom": 0, "magnetic_order": "none"}, "run_times": {"this_property": ["Our DFT code, r²SCAN single point with density of states (12 atoms, 5×5×5 k-mesh, 12×12×12 k-mesh for the density of states): 18 s on 16 vCPUs (AMD EPYC)."]}}